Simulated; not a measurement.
{"material": "amorphous SiO₂/largely crystalline HfO₂ with an oxide layer of 75% Dy and 25% Cs", "family": "dipole layers between amorphous silica and largely crystalline hafnia", "design": {"dopant": "Dy", "codopant": "Cs", "share": 25}, "added_cations_1e14_per_cm2": {"Cs": 1.81, "Dy": 5.44}, "method": "Learned potentials made this structure. NEP89 quenched the two films, and PET-MAD relaxed them, and then, with every mass set to 25 u, melted the middle of the stack at 5000 K, held it at 3200 K for 4.5 ps, cooled it to 1400 K in 9 ps and then to 100 K, and relaxed it. r²SCAN in our DFT code at 500 eV (PAW, Γ point, dipole correction) then relaxed it for up to 12 steps, towards 0.12 eV/Å. Atoms tagged 0 stayed where the potentials put them, and those tagged 2 moved as one body. The undoped stacks' and crystalline oxides' values were calculated beforehand in our DFT code, with the same PAW files. A threshold shift is the vacuum step of a blank, which is the same stack with a layer of HfO₂, less this stack's. The learned potential is poor for open 4f shells, so it melted Y in place of Dy, and only the DFT relaxation tells the two apart. There Dy is trivalent, with its 4f electrons held in the core, so their levels are left out of the gap.", "check_against_measurements": "This method missed its check: for six elements, differences between mean shifts were 0.32 V off, where 0.25 was allowed and predicting no change gives 0.44. That supports a large change's direction, and not its size. The other quantities are unchecked. No measured shift was compared for Cs. Measured with Dy alone, in other stacks: about −0.25 V from a 1 nm cap, of which an unknown share reached the interface (Van Elshocht et al., Journal of Vacuum Science and Technology B 27, 209, 2009).", "limits": "There is no silicon channel, gate metal or fixed charge, and the layer was put at the interface by hand. The potentials have no explicit long-range electrostatics. PET-MAD's energies favour large dipoles more than r²SCAN's do, so it probably exaggerates differences between layers. The slab's free faces can set its gap. The melt's height is fixed by an assumed volume for each oxide, which the added thickness mostly repeats.", "note": "This is one small glass. Its step scatters from glass to glass by 0.6 to 1.2 V, depending on the layer, so only the mean of many is a prediction. A state's shares are as our DFT code divides it among the atoms, and another division would give other shares.", "caution": "Some of these results are doubtful; see the notes after them.", "zero_of_the_shifts": "The blank only adds HfO₂ to HfO₂, which should shift nothing, yet its vacuum step lies 0.26 ± 0.05 V from that of the stack with no layer, for an unknown cause. So the zero of these shifts is unsure by about that much, and those from the blank were mostly more negative than the measured ones.", "threshold_shift_of_all_cells_V": {"mean": -0.76, "standard_error": 0.079, "cells": 125, "mean_from_the_stack_with_no_layer": -0.489}, "r2SCAN": {"vacuum_step_hafnia_less_silica_eV": 0.201, "slab_gap_eV": 3.822, "highest_filled_state_shares": {"O": 0.95, "Si": 0.0, "Hf": 0.03, "Cs": 0.0, "Dy": 0.02}, "lowest_empty_state_shares": {"O": 0.7, "Si": 0.27, "Hf": 0.0, "Cs": 0.01, "Dy": 0.02}, "threshold_shift_V": -1.845, "largest_force_left_eV_per_angstrom": 0.119, "dopants": {"Cs": {"effective_coordination_number": 5.2, "oxygen_bond_angstrom": 3.071, "share_of_its_oxygens_on_Si": 0.73, "share_of_its_oxygens_on_Hf": 0.27}, "Dy": {"effective_coordination_number": 5.65, "oxygen_bond_angstrom": 2.29, "share_of_its_oxygens_on_Si": 0.36, "share_of_its_oxygens_on_Hf": 0.68}}, "Si_O_Si_bridges": 44, "oxygens_on_one_Si": 8, "O_O_bonds": 0}, "structure_from_the_learned_potentials": {"cell_angstrom": [10.5, 10.5, 30.0], "elements": "O O O O O O Si Si Si O O O Si O Si Si Si Si O O O O O Si O O O Si O O Si O O O Si O O O Si O O Si O O O O O Si Si O Si O O O O O Si O O Si O Si O Si Si Si O O Si O O O O Hf Hf O Hf Hf O O Hf O O O Hf O O O O O O O Hf O Hf O O O O O Hf Hf O O O Hf Hf Hf O Hf O Hf O O O Hf O Hf O O O O O Hf O O O O O Hf O O Hf O Hf O O O Hf O O Hf Hf O O O Cs O O Dy O Cs O Dy O Dy Dy Dy Dy O O O", "tags": "110011000000110100011000011101011011011011000001000010111000010101010111122221121222212121222121212221222112111121121212212111122212111111112212111111111111111111", "positions_angstrom": [[2.557, 4.378, 13.645], [3.789, 7.931, 10.661], [2.245, 6.961, 6.189], [9.739, 0.756, 5.402], [0.614, 1.335, 11.375], [4.452, 10.434, 10.569], [4.377, 3.445, 6.97], [8.325, 4.834, 6.75], [2.793, 5.748, 7.117], [3.972, 4.904, 6.338], [1.731, 2.239, 9.04], [9.006, 8.667, 5.73], [3.584, 9.353, 11.455], [5.207, 5.222, 14.31], [6.05, 4.673, 8.978], [7.919, 10.444, 11.994], [5.438, 9.182, 6.806], [8.047, 7.608, 6.527], [8.058, 1.578, 7.173], [2.072, 3.27, 11.482], [3.345, 5.448, 11.075], [2.16, 9.079, 7.939], [0.265, 2.458, 6.979], [9.608, 6.411, 8.761], [4.755, 3.789, 8.53], [7.281, 4.091, 9.955], [4.274, 9.677, 15.672], [0.484, 10.212, 11.367], [3.973, 8.956, 6.131], [8.599, 4.159, 12.192], [6.451, 1.424, 7.05], [7.13, 10.251, 10.486], [8.026, 1.586, 12.177], [10.213, 9.863, 7.609], [8.781, 4.333, 10.595], [10.099, 3.422, 10.176], [1.187, 9.284, 5.532], [5.496, 6.009, 9.725], [5.421, 3.684, 13.919], [9.506, 5.06, 7.863], [9.255, 5.889, 10.265], [3.228, 4.247, 12.173], [5.422, 9.258, 8.449], [1.712, 4.614, 7.589], [3.032, 2.526, 6.856], [6.487, 8.022, 6.4], [5.645, 2.652, 6.338], [3.933, 6.487, 9.955], [9.346, 2.083, 6.312], [3.34, 6.514, 8.429], [2.411, 8.58, 6.403], [6.914, 4.845, 7.597], [4.119, 9.247, 12.978], [8.411, 7.38, 8.136], [0.311, 9.545, 9.948], [7.192, 9.638, 13.106], [0.991, 2.611, 10.447], [0.404, 7.352, 8.532], [8.251, 6.157, 5.813], [1.647, 2.975, 7.611], [6.047, 0.08, 6.247], [3.259, 9.606, 14.352], [5.942, 1.275, 8.583], [8.383, 2.826, 13.156], [10.173, 9.781, 5.988], [5.777, 10.436, 9.566], [8.738, 3.546, 5.829], [1.993, 9.699, 11.738], [0.667, 8.96, 8.553], [7.021, 3.197, 14.058], [9.556, 9.938, 12.058], [5.478, 4.801, 17.113], [3.825, 9.32, 18.866], [2.03, 4.463, 23.066], [9.027, 4.457, 23.072], [0.278, 0.322, 22.774], [0.284, 7.046, 24.167], [7.291, 8.052, 20.412], [5.498, 9.457, 20.919], [7.281, 5.572, 22.787], [9.004, 5.408, 19.08], [7.281, 0.323, 22.781], [5.533, 5.903, 24.598], [0.263, 3.043, 22.583], [3.78, 1.794, 24.167], [9.023, 9.402, 20.901], [2.028, 0.654, 24.584], [1.636, 2.863, 16.041], [5.527, 3.091, 24.551], [2.094, 9.426, 20.923], [2.038, 8.346, 24.53], [3.797, 8.296, 22.579], [0.275, 1.795, 24.166], [2.012, 1.648, 20.76], [3.788, 7.048, 24.166], [0.184, 6.538, 18.886], [9.034, 8.344, 24.544], [2.26, 6.031, 17.027], [2.034, 5.907, 24.59], [2.022, 3.093, 24.533], [5.534, 9.708, 23.062], [2.0, 0.153, 19.234], [9.03, 0.648, 24.592], [3.783, 0.323, 22.772], [5.538, 8.345, 24.542], [7.298, 2.842, 20.584], [5.425, 0.146, 19.103], [5.533, 4.458, 23.075], [5.847, 1.204, 17.403], [3.726, 2.821, 20.425], [2.058, 6.922, 20.56], [5.51, 5.398, 19.077], [5.525, 0.648, 24.59], [0.463, 1.528, 18.754], [0.374, 9.291, 18.94], [7.278, 1.794, 24.174], [9.043, 4.359, 17.141], [9.029, 9.708, 23.065], [3.649, 4.137, 18.929], [9.036, 5.901, 24.596], [3.788, 3.044, 22.586], [4.688, 2.826, 15.123], [3.785, 5.57, 22.782], [10.399, 2.876, 17.193], [2.098, 10.382, 17.209], [5.485, 4.185, 20.891], [8.969, 6.892, 20.641], [9.021, 3.092, 24.55], [7.276, 3.041, 22.589], [2.032, 9.712, 23.059], [3.644, 1.399, 18.846], [0.28, 5.569, 22.781], [3.856, 8.008, 20.478], [1.997, 4.186, 20.914], [0.347, 2.791, 20.488], [9.06, 4.232, 20.843], [3.898, 6.71, 18.825], [7.152, 9.502, 18.872], [2.067, 5.545, 19.04], [5.593, 6.911, 20.66], [0.278, 8.294, 22.581], [7.286, 7.048, 24.173], [0.223, 7.978, 20.457], [7.287, 8.293, 22.584], [0.446, 4.019, 18.845], [8.829, 1.633, 17.154], [7.103, 8.967, 15.8], [4.69, 3.504, 12.421], [5.673, 1.655, 20.409], [9.127, 0.132, 18.918], [2.269, 8.422, 14.796], [6.712, 6.962, 12.4], [7.19, 3.876, 18.915], [3.615, 4.797, 15.852], [9.703, 2.616, 14.051], [1.39, 2.427, 13.91], [7.002, 3.103, 16.831], [2.721, 8.318, 16.899], [3.667, 1.211, 16.439], [7.298, 6.529, 18.793], [2.633, 0.641, 14.278], [8.94, 1.715, 20.401]]}, "structure_after_r2SCAN": {"cell_angstrom": [10.5, 10.5, 30.0], "elements": "O O O O O O Si Si Si O O O Si O Si Si Si Si O O O O O Si O O O Si O O Si O O O Si O O O Si O O Si O O O O O Si Si O Si O O O O O Si O O Si O Si O Si Si Si O O Si O O O O Hf Hf O Hf Hf O O Hf O O O Hf O O O O O O O Hf O Hf O O O O O Hf Hf O O O Hf Hf Hf O Hf O Hf O O O Hf O Hf O O O O O Hf O O O O O Hf O O Hf O Hf O O O Hf O O Hf Hf O O O Cs O O Dy O Cs O Dy O Dy Dy Dy Dy O O O", "tags": "110011000000110100011000011101011011011011000001000010111000010101010111122221121222212121222121212221222112111121121212212111122212111111112212111111111111111111", "positions_angstrom": [[2.275, 4.59, 13.448], [3.865, 7.996, 10.637], [2.245, 6.961, 6.189], [9.739, 0.756, 5.402], [0.535, 1.337, 11.307], [4.417, 10.509, 10.49], [4.377, 3.445, 6.97], [8.325, 4.834, 6.75], [2.793, 5.748, 7.117], [3.972, 4.904, 6.338], [1.731, 2.239, 9.04], [9.006, 8.667, 5.73], [3.571, 9.43, 11.384], [4.906, 5.472, 13.864], [6.05, 4.673, 8.978], [7.875, 10.467, 12.045], [5.438, 9.182, 6.806], [8.047, 7.608, 6.527], [8.058, 1.578, 7.173], [1.796, 3.432, 11.378], [3.159, 5.554, 10.933], [2.16, 9.079, 7.939], [0.265, 2.458, 6.979], [9.608, 6.411, 8.761], [4.755, 3.789, 8.53], [7.242, 4.074, 9.96], [3.853, 9.961, 15.538], [0.428, 10.207, 11.335], [3.973, 8.956, 6.131], [8.657, 4.139, 12.144], [6.451, 1.424, 7.05], [7.106, 10.301, 10.51], [7.981, 1.605, 12.289], [10.213, 9.863, 7.609], [8.753, 4.304, 10.546], [9.95, 3.321, 10.005], [1.187, 9.284, 5.532], [5.486, 6.003, 9.733], [5.131, 3.913, 13.662], [9.506, 5.06, 7.863], [9.262, 5.858, 10.251], [2.997, 4.381, 12.024], [5.422, 9.258, 8.449], [1.712, 4.614, 7.589], [3.032, 2.526, 6.856], [6.487, 8.022, 6.4], [5.645, 2.652, 6.338], [3.941, 6.55, 9.933], [9.346, 2.083, 6.312], [3.34, 6.514, 8.429], [2.411, 8.58, 6.403], [6.914, 4.845, 7.597], [4.057, 9.457, 12.913], [8.411, 7.38, 8.136], [0.189, 9.504, 9.934], [7.142, 9.622, 13.117], [0.865, 2.601, 10.364], [0.404, 7.352, 8.532], [8.251, 6.157, 5.813], [1.647, 2.975, 7.611], [6.047, 0.08, 6.247], [3.009, 9.886, 14.128], [5.942, 1.275, 8.583], [8.193, 2.934, 13.181], [10.173, 9.781, 5.988], [5.771, 10.454, 9.565], [8.738, 3.546, 5.829], [1.965, 9.72, 11.574], [0.667, 8.96, 8.553], [6.748, 3.427, 13.818], [9.51, 9.972, 12.06], [4.99, 5.321, 16.66], [3.235, 9.716, 18.413], [1.433, 4.866, 22.562], [8.43, 4.86, 22.568], [-0.319, 0.725, 22.27], [-0.314, 7.45, 23.663], [6.727, 8.438, 19.934], [4.915, 9.836, 20.449], [6.684, 5.975, 22.283], [8.429, 5.787, 18.6], [6.684, 0.726, 22.277], [4.935, 6.306, 24.094], [-0.335, 3.446, 22.079], [3.182, 2.197, 23.663], [8.438, 9.791, 20.383], [1.431, 1.057, 24.08], [1.371, 3.197, 15.742], [4.93, 3.494, 24.048], [1.477, 9.822, 20.421], [1.441, 8.75, 24.026], [3.2, 8.699, 22.075], [-0.323, 2.198, 23.662], [1.393, 2.06, 20.261], [3.191, 7.452, 23.662], [-0.407, 6.938, 18.376], [8.437, 8.747, 24.04], [1.664, 6.363, 16.548], [1.437, 6.31, 24.086], [1.424, 3.496, 24.029], [4.936, 10.111, 22.558], [1.376, 0.563, 18.746], [8.433, 1.052, 24.088], [3.186, 0.726, 22.268], [4.941, 8.748, 24.038], [6.696, 3.223, 20.098], [4.85, 0.514, 18.715], [4.936, 4.861, 22.571], [5.351, 1.657, 17.121], [3.121, 3.231, 19.927], [1.46, 7.315, 20.053], [4.936, 5.821, 18.63], [4.928, 1.051, 24.086], [-0.14, 1.921, 18.232], [-0.22, 9.673, 18.416], [6.68, 2.198, 23.67], [8.469, 4.752, 16.621], [8.432, 10.111, 22.561], [3.074, 4.508, 18.357], [8.439, 6.304, 24.092], [3.19, 3.447, 22.082], [4.444, 3.14, 14.926], [3.188, 5.974, 22.278], [9.803, 3.253, 16.614], [1.526, 10.774, 16.732], [4.865, 4.586, 20.385], [8.396, 7.265, 20.16], [8.424, 3.495, 24.046], [6.678, 3.444, 22.085], [1.434, 10.116, 22.555], [3.07, 1.764, 18.419], [-0.318, 5.972, 22.277], [3.248, 8.396, 19.997], [1.415, 4.589, 20.379], [-0.277, 3.18, 19.968], [8.482, 4.611, 20.349], [3.292, 7.116, 18.326], [6.56, 9.866, 18.399], [1.446, 5.91, 18.555], [5.0, 7.311, 20.164], [-0.32, 8.697, 22.077], [6.688, 7.452, 23.67], [-0.371, 8.38, 19.958], [6.69, 8.696, 22.08], [-0.172, 4.408, 18.324], [8.23, 2.058, 16.71], [6.39, 8.466, 15.656], [4.392, 3.53, 12.216], [5.072, 2.045, 19.999], [8.516, 0.516, 18.376], [1.934, 8.738, 14.419], [6.983, 6.969, 12.285], [6.619, 4.324, 18.466], [3.114, 5.086, 15.579], [9.421, 2.846, 14.24], [1.111, 2.647, 13.707], [6.434, 3.478, 16.424], [2.123, 8.664, 16.573], [3.238, 1.56, 16.143], [6.733, 6.947, 18.318], [2.42, 0.928, 13.935], [8.32, 2.097, 19.863]]}, "notes_on_the_results": {"known_limit": "Where our DFT code holds a lanthanide's 4f shell in the core, it uses pslibrary's PAW files with an added f projector. That projector was set by agreement with VASP, so a repeat in VASP isn't wholly independent. "}, "run_times": ["melt and quench of 2 cells with the learned potential PET-MAD, 64 runs (162 atoms): 1,912 to 5,877 s each on 4 vCPUs (AMD EPYC, Intel Xeon).", "r²SCAN relaxation in our DFT code, 126 runs (162 atoms): 134 to 1,678 s each on 16 vCPUs (AMD EPYC, Intel Xeon).", "HSE06 single point in our DFT code, 4 runs (162 atoms): 499 to 772 s each on 16 vCPUs (AMD EPYC)."]}